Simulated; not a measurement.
{"formula": "Y3InTe2", "space_group": "Immm", "property": "optical response and colour of a metal", "method": {"name": "r²SCAN+rVV10", "program": "dft", "known_error": "In our tests on 21 metals, its reflectance near 633 nm missed the measured one by 4 percentage points in the median, but by 19 to 28 in copper, TiN and AuAl₂, and in an earlier test by 38 in VN."}, "notes": ["The spectrum is that of independent particles, without local fields or spin–orbit coupling. The free electrons' damping isn't calculated, but taken as 0.1 eV. The transitions between bands are smeared by 0.1 eV, and their lifetimes, which would smooth peaks and dips, are left out.", "A reflectance is a flat surface's at normal incidence, and the colour is that of its mirror reflection in daylight. They and ε are means over polarisations. The film is free-standing and has that mean ε, and the sunlight is AM1.5G. The sphere is far smaller than the wavelength, and a value for a range is a mean over photon energy. The dip is the lowest clear local minimum from 390 to 750 nm, and its place is only rough.", "The lowest plasmon is taken as the first energy at which ε₁ rises through zero with an ε₂ under 2, or under 5 if that zero is sharp. The strongest peak of energy loss can lie far higher. Over 8 eV ε₁ often grazes zero, so the plasmon can be many eV wide, and another zero could have counted. Its energy hasn't been tested against measurement."], "values": {"unscreened_plasma_energy_of_free_electrons_eV": 2.58, "least_unscreened_plasma_energy_over_polarisations_eV": 2.16, "polarisation_of_plasmon_and_onset": "along b", "lowest_plasmon_eV": 14.19, "interband_onset_eV": null, "reflectance_percent": {"450 nm": 34, "550 nm": 38, "633 nm": 39, "650 nm": 40}, "permittivity_at_633_nm": {"ε1": 2.6, "ε2": 11}, "dip_in_reflectance": {"wavelength_nm": 410, "reflectance_percent": 32}, "interband_ε2": {"0.5 eV": 25, "0.75 eV": 25, "1 eV": 21, "1.25 eV": 17, "1.5 eV": 14, "2 eV": 10, "3 eV": 7.8, "5 eV": 6.7}, "colour_CIELAB": {"L*": 68, "a*": -1, "b*": 5, "C*": 5}, "sunlight_absorbed_by_an_opaque_piece_percent": 56, "daylight_through_a_10_nm_film_percent": 41, "width_of_hyperbolic_range_eV": 0.0, "absorption_of_a_small_sphere_in_water_um2_per_um3": {"400 to 700 nm": 19, "700 to 1350 nm": 8.2}, "mean_interband_ε2_from_800_to_2500_nm": 21}, "structure": {"cell": {"a": 4.239, "b": 6.17, "c": 13.441}, "sites": [["Y", "2a", 0, 0, 0], ["Y", "4i", 0, 0, 0.3377], ["In", "2d", 0.5, 0, 0.5], ["Te", "4j", 0.5, 0, 0.1694]], "relaxed_in": "r²SCAN+rVV10", "starting_structure": "a calculated one from the Alexandria database"}, "ground_state": {"method": "r²SCAN+rVV10", "program": "dft", "energy_above_hull_meV_per_atom": 20, "magnetic_order": "none"}, "notes_on_the_results": {"notes": ["The free electrons' plasma energy is 2.58 eV (2.8 along a, 2.8 along b and 2.2 along c). The plasmon is given for light polarised along b, where the crystal conducts best. That polarisation's ε₁ first rises through zero at 0.61 eV, but with an ε₂ of 22 that is too damped to count as a plasmon. The lowest zero that is sharp, or has little loss, is the plasmon at 14.19 eV.", "Up to 8 eV, the mean ε₂ of the transitions between bands has local peaks of 26 at 0.6 eV and 7.8 at 6.0 eV. For light polarised along b, the ε₂ of the transitions between bands is already over 1 at 0.3 eV, the lowest energy that is looked at, so no onset is given. A clear window, in which it stays under 1 just above the plasmon, is looked for only where the plasmon lies under 5 eV.", "At 633 nm, depending on the polarisation, it reflects 39% along a, 38% along b and 42% along c, a contrast of 4 points.", "The absorption of a small sphere of it in water has no strong, clear peak between 0.5 and 5 eV, but rises to 46 μm² per μm³ by 5 eV. The sphere's plasmon needs ε₁ near −3.5 and a small ε₂.", "From 0.34 eV to 1.21 eV, ε₁ is negative for one polarisation and positive for another, and that is the widest of several such stretches. But to count as hyperbolic it has to be larger in size than ε₂ in both, and no such range is 0.05 eV wide. Within that stretch it comes nearest at 0.45 eV, where ε is −1.4 + 41i along a, −12 + 27i along b and 12 + 26i along c."]}, "run_times": {"this_property": ["r²SCAN+rVV10 single point with independent-particle optics (6 atoms, 320 k-points, 160-point k-mesh for the optics, 104 bands, k·p interpolation between the k-points): 46 s on 4 vCPUs (AMD EPYC)."]}}